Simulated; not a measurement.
{"formula": "CrSbS4", "space_group": "C2/m", "property": "magnetocrystalline anisotropy and orbital moments", "method": {"name": "r²SCAN with spin–orbit coupling, in the projected form, by second variation", "program": "dft", "known_error": "On insulators with first-row d³ or high-spin d⁵ ions in our tests, it missed the measured anisotropy by up to 0.35 meV per magnetic atom. On eight of those in the DFT code, second variation missed by up to 0.13 meV, which was half of that crystal's measured value, and gave the wrong sign for one with a tiny anisotropy. r²SCAN has no unique form for spins that can tilt. On 60 random magnets with small cells, in the DFT code but with older PAW data and coarser k-meshes, the spin–orbit part in its multicollinear form, which we trust less, differed from the projected form's by a median of 21%, and had the other sign for 6. In the projected form, second variation came within 10% of self-consistent runs for 56 of the 58 of those that had both."}, "notes": ["The anisotropy is for 0 K, and includes the dipolar energy. We haven't tested the orbital moments against measurements.", "An element's sites are numbered as they come in the structure.", "The remaining notes are on the crystal's structure and ground state.", "Without a U, the gap in r²SCAN+rVV10 of a compound with moments on an open d shell can be several times too narrow.", "r²SCAN+rVV10 can choose the wrong magnetic order, or give one to a crystal that really has none."], "caution": "Some of these results are doubtful; see the notes after them.", "structure": {"cell": {"a": 11.88, "b": 3.547, "c": 6.092, "beta": 99.84}, "sites": [["Cr", "2a", 0, 0, 0], ["Sb", "2d", 0, 0.5, 0.5], ["S", "4i", 0.1228, 0, 0.3585], ["S", "4i", 0.3854, 0, 0.1198]], "relaxed_in": "r²SCAN+rVV10", "starting_structure": "a calculated one from the Alexandria database"}, "values": {"anisotropy_constant_MJ_per_m3": 0.0046, "anisotropy_energy_meV_per_magnetic_atom": 0.0036, "easy_axis": "b", "hard_axis": "[0.56 0 1]", "direction_is_clear_of_the_known_error": false, "orbital_moments_μB": {"spins along b": {"Cr": -0.018}, "spins along [−0.45 0 1]": {"Cr": -0.02}}}, "ground_state": {"method": "r²SCAN+rVV10", "program": "dft", "energy_above_hull_meV_per_atom": 19, "magnetic_order": "antiferromagnetic"}, "notes_on_the_results": {"notes": ["In the calculated order, spins are parallel out to 3.55 Å, and opposed in all of the Cr–Cr pairs at 6.09 Å and in none at 6.20 Å. The real crystal's pattern can be another.", "Spin–orbit coupling is added to the collinear state by second variation. In r²SCAN the spin moments within atomic spheres are Cr ±2.67, S1 ±0.05, S2 ±0.08 μB. Without spin–orbit coupling, and on a rough k-mesh, the gap is about 0.6 eV.", "The easiest direction comes out as b. Spins along [−0.45 0 1] cost 0.0036 meV per magnetic atom more, and along [0.56 0 1], the hardest, 0.0368. The barrier between the first two is K = 0.0046 MJ/m³, to within about 0.0002 from the k-points and their smearing. K is less than semilocal functionals usually miss by in an insulator, so which direction is easier isn't settled.", "In meV per magnetic atom, the energy along [−0.45 0 1] less that along b is made of −0.0308 from spin–orbit coupling in second variation and +0.0345 from the dipolar fields between the atoms (without a sample's shape). Half the change in each element's spin–orbit energy is Cr −0.0317, Sb +0.0048, S −0.0034. That splits what two elements cause together equally between them, and would add up to the first part if second order were exact.", "Orbital moments are means over a site's atoms, projected on orthogonalised (Löwdin) atomic orbitals, in second variation, and positive where parallel to the atom's spin.", "The dipolar part is summed over the spin density of the run without spin–orbit coupling. It leaves out each atom's field on itself, taking an atom to be all the points that lie nearest to it. With touching spheres as the atoms, it would be +0.0330 meV per magnetic atom, in place of +0.0345.", "In its projected form, r²SCAN sees the spin density only along the direction that is being tested, so a tilt of the spins away from that direction has no exchange field.", "The finest k-mesh has 768 points, with a smearing of 0.05 eV. The directions are compared by their free energies at that smearing. The PAW data and the cutoff, of 528 eV, are the defaults of the DFT code."]}, "run_times": {"this_property": ["r²SCAN single point (12 atoms, 96 k-points, spin-polarised): 14 s on 4 vCPUs (Intel Xeon).", "NumPy and SciPy, dipolar sum over the spin density: 5 s on 4 vCPUs (Intel Xeon).", "r²SCAN single point with force-theorem magnetic anisotropy, continued from the converged state (12 atoms, 96 k-points, 768-point k-mesh for the non-self-consistent bands, spin-polarised): 2.8 min on 4 vCPUs (Intel Xeon).", "Together these used 12 vCPU-minutes."]}}